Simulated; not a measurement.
{"formula": "Sr2Pt3AgZn4", "space_group": "P-4m2", "property": "relaxed structure and formation energy", "method": {"name": "r²SCAN", "program": "our DFT code", "known_error": "On alloys and other crystals with few anions or none in our tests, it missed measured formation enthalpies by 0.05 eV per atom and volumes by 1.5% on average. Its competing phases and elements may have used any of our builds. Put on one zero, their energies agreed within 0.13 meV per atom in nine of ten, but about one magnetic run in fifty ended in another state."}, "notes": ["A learned potential took the relaxation's first steps, and DFT finished it. No distortion of lower symmetry was looked for, except any that an order of spins or orbitals brings, so the crystal may be unstable against one.", "The values with spin–orbit coupling rest on a further run, with no atom moved. All the others leave it out. In our tests on six compounds, our DFT code and VASP differed by 0.01 eV per atom on average in the coupling's effect on the formation energy.", "The hull is built from a list of measured and predicted phases of these elements, in the same method. Most of those were relaxed by a learned potential and then loosely by DFT, which in a few left the potential's cell as it was.", "In our tests the cohesive energies of 22 transition metals missed by 0.4 eV per atom on average, and a compound carries its elements' errors in proportion.", "The states at the Fermi level are averaged over about 0.1 eV.", "A label such as Pt1 counts that element's sites, in the structure's order.", "The formation energy is relative to fcc Sr (ferromagnetic in r²SCAN, unlike the real metal; the moments lower that metal by about 8 meV per Sr atom), fcc Pt, fcc Ag and hcp Zn.", "Our list of phases has no other structure of this formula, so none was compared."], "values": {"formation_energy_eV_per_atom": -0.643, "energy_above_hull_meV_per_atom": 8, "cohesive_energy_eV_per_atom": 3.58, "band_gap_eV": 0.0, "states_at_fermi_level_per_eV_per_atom": 0.34, "unenhanced_sommerfeld_coefficient_mJ_per_K2_per_mol_of_atoms": 0.8, "density_g_per_cm3": 9.44, "volume_Å3_per_atom": 19.88, "magnetic_order": "none", "formation_energy_with_spin_orbit_eV_per_atom": -0.616, "band_gap_with_spin_orbit_eV": 0.0, "states_at_fermi_level_with_spin_orbit_per_eV_per_atom": 0.33, "dimensions_of_bonding": 3, "is_polar": false, "nearest_neighbours_Å": {"Pt–Zn": 2.51, "Ag–Zn": 2.58, "Sr–Pt": 3.31}, "neighbours": {"Sr": "6 Pt (4 at 3.31 and 2 at 3.44 Å), 8 Zn (4 at 3.33 and 4 at 3.38 Å) and 2 Ag at 3.44 Å", "Pt1": "4 Zn at 2.58 Å, 4 Ag at 3.08 Å and 4 Sr at 3.44 Å [distorted cuboctahedron]", "Pt2": "5 Zn (1 at 2.51 and 4 at 2.56 Å) and 4 Sr at 3.31 Å", "Ag": "4 Zn at 2.58 Å, 4 Pt at 3.08 Å and 4 Sr at 3.44 Å [distorted cuboctahedron]", "Zn1 and Zn2": "4 Pt at 2.56 Å, 4 Zn at 3.08 Å and 4 Sr at 3.38 Å [distorted cuboctahedron]", "Zn3": "3 Pt (1 at 2.51 and 2 at 2.58 Å), 2 Ag at 2.58 Å and 4 Sr at 3.33 Å"}, "lowest_mixture_of_other_formulas": [{"formula": "SrPt2Zn3", "space_group": "P6/mmm", "share_of_atoms": 0.64, "formation_energy_eV_per_atom": -0.689, "structure_is_by_analogy": true}, {"formula": "SrPtZn", "space_group": "P6_3/mmc", "share_of_atoms": 0.2, "formation_energy_eV_per_atom": -0.778, "structure_is_from": "Alexandria"}, {"formula": "SrAg5", "space_group": "P6/mmm", "share_of_atoms": 0.12, "formation_energy_eV_per_atom": -0.181, "structure_is_from": "the Materials Project"}, {"formula": "SrPt3Zn2", "space_group": "P6/mmm", "share_of_atoms": 0.04, "formation_energy_eV_per_atom": -0.828, "structure_is_from": "Alexandria"}], "energy_above_that_mixture_meV_per_atom": 8}, "structure": {"cell": {"a": 4.351, "c": 10.504}, "sites": [["Sr", "2g", 0, 0.5, 0.2536], ["Pt", "1a", 0, 0, 0], ["Pt", "2g", 0, 0.5, 0.6293], ["Ag", "1b", 0.5, 0.5, 0], ["Zn", "1c", 0.5, 0.5, 0.5], ["Zn", "1d", 0, 0, 0.5], ["Zn", "2g", 0, 0.5, 0.8679]], "relaxed_in": "r²SCAN", "before_relaxation": {"source": "a calculated one from the Alexandria database", "space_group": "P-4m2", "cell": {"a": 4.453, "c": 10.395}, "sites": [["Sr", "2g", 0, 0.5, 0.2521], ["Pt", "1a", 0, 0, 0], ["Pt", "2g", 0, 0.5, 0.6275], ["Ag", "1b", 0.5, 0.5, 0], ["Zn", "1c", 0.5, 0.5, 0.5], ["Zn", "1d", 0, 0, 0.5], ["Zn", "2g", 0, 0.5, 0.87]]}}, "notes_on_the_results": {"notes": ["No lower state came from starting with parallel spins."]}, "run_times": {"relaxation_and_ground_state": ["The learned potential PET-MAD, first guess at the structure, which DFT may not use (10 atoms): 15 s on 4 vCPUs (AMD EPYC).", "Our DFT code, r²SCAN single point, 5 runs (10 atoms): from 17 s (192 k-points, light settings) to 29 s (432 k-points) on 4 vCPUs (AMD EPYC), summing to 1.9 min.", "Our DFT code, r²SCAN relaxation, 2 runs (10 atoms): 11 s (196 k-points, 4 steps) and 21 s (432 k-points, 5 steps) on 16 vCPUs (AMD EPYC).", "Our DFT code, r²SCAN single point with band energies (10 atoms, 256 k-points, bands at 115 k-points): 17 s on 16 vCPUs (AMD EPYC).", "Our DFT code, r²SCAN single point with density of states (10 atoms, 147 k-points, 1,176-point k-mesh for the density of states): 18 s on 16 vCPUs (AMD EPYC).", "Our DFT code, r²SCAN+SOC single point with density of states (10 atoms, 147 k-points, 1,176-point k-mesh for the density of states): 47 s on 16 vCPUs (AMD EPYC).", "Together these used 39 vCPU-minutes."]}}